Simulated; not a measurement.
{"formula": "Sr2AlNbO6", "space_group": "Fm-3m", "property": "relaxed structure and ground state", "method": {"name": "LDA", "program": "dft", "in_general": "The crystal is relaxed with density functional theory in a plane-wave PAW code, using LDA, the local density approximation, with spin. DFT starts from a learned potential's guess (PET-MAD or PET-OMat) where that lies near the starting structure, and from the starting structure too where the guess goes far. A few collinear magnetic orders are tried wherever a moment survives, and the relaxation keeps the starting symmetry unless such an order lowers it. All this is at 0 K, for perfectly ordered crystals, without zero-point energy, spin–orbit coupling, a Hubbard U or long-range dispersion forces.", "caveats": ["Its PAW files were made for PBE, and in tests two programs' LDA formation energies typically differed by 0.01 eV per atom, and by 0.02 in oxides."]}, "values": {"volume_Å3_per_atom": 11.38, "density_g_per_cm3": 5.71, "formation_energy_eV_per_atom": -3.404, "band_gap_eV": 3.08, "least_direct_gap_eV": 3.08, "magnetic_order": "none"}, "structure": {"cell": {"a": 7.692}, "sites": [["Sr", "8c", 0.25, 0.25, 0.25], ["Al", "4a", 0, 0, 0], ["Nb", "4b", 0.5, 0.5, 0.5], ["O", "24e", 0.245, 0, 0]], "relaxed_in": "LDA", "starting_structure": "a calculated one from the Materials Cloud three-dimensional crystals database, as copied in the data set Massive Atomic Diversity", "before_relaxation": {"space_group": "Fm-3m", "cell": {"a": 7.768}, "sites": [["Sr", "8c", 0.25, 0.25, 0.25], ["Al", "4a", 0, 0, 0], ["Nb", "4b", 0.5, 0.5, 0.5], ["O", "24e", 0.2455, 0, 0]]}}, "notes_on_the_results": {"notes": ["Relaxed Sr₂AlNbO₆: space group Fm-3m, 10 atoms in the primitive cell, 11.38 Å³ per atom, 5.71 g/cm³", "Neighbours: Sr has 12 O at 2.72 Å [SrO₁₂ cuboctahedron]. Al has 6 O at 1.88 Å [AlO₆ octahedron]. Nb has 6 O at 1.96 Å [NbO₆ octahedron]. O has 1 Al at 1.88 Å, 1 Nb at 1.96 Å (Al–O–Nb 180°) and 4 Sr at 2.72 Å. The shortest Sr–Al distance is 3.33 Å, Sr–Nb 3.33 Å, Sr–Sr 3.85 Å and Al–Nb 3.85 Å.", "Formation energy: −3.404 eV per atom, from fcc Sr (space group Fm-3m), fcc Al (space group Fm-3m), bcc Nb (space group Im-3m) and O₂ molecules.", "Magnetism: no moments survive from a start with parallel spins.", "Band gap (LDA): 3.08 eV, direct, at Γ."]}, "run_times": {"this_calculation": ["LDA single point, 2 runs (10 atoms): 3 s (7×7×7 k-mesh) and 4 s (5×5×5 k-mesh, spin-polarised) on 4 vCPUs (AMD EPYC).", "LDA relaxation (10 atoms, 5×5×5 k-mesh, 5 steps): 4 s on 4 vCPUs (AMD EPYC).", "LDA single point with band energies, 2 runs (10 atoms, 5×5×5 k-mesh): 3 s (bands at 29 k-points) and 3 s (bands at 2 k-points) on 4 vCPUs (AMD EPYC).", "Together these used 68 vCPU-seconds."]}}